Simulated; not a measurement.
{"formula": "La4NSe2S", "space_group": "P2/m", "property": "relaxed structure and formation energy", "method": {"name": "r²SCAN+rVV10", "program": "dft", "known_error": "On compounds with a large volume per atom in our tests, it missed measured formation enthalpies by 0.06 eV per atom and volumes by 1.7% on average. Its competing phases and elements may have used any of our builds. Put on one zero, their energies agreed within 0.13 meV per atom in nine of ten, but about one magnetic run in fifty ended in another state."}, "notes": ["A learned potential took the relaxation's first steps, and DFT finished it. No distortion of lower symmetry was looked for, except any that an order of spins or orbitals brings, so the crystal may be unstable against one.", "The hull is built from a list of measured and predicted phases of these elements, in the same method. Most of those were relaxed by a learned potential and then loosely by DFT, which in a few left the potential's cell as it was.", "The states at the Fermi level are averaged over about 0.1 eV.", "A label such as La1 counts that element's sites, in the structure's order.", "Our list of phases has no other structure of this formula, so none was compared."], "structure": {"cell": {"a": 7.115, "b": 4.06, "c": 7.269, "beta": 108.64}, "sites": [["La", "2m", 0.2369, 0, 0.7803], ["La", "2n", 0.2169, 0.5, 0.2091], ["N", "1a", 0, 0, 0], ["Se", "1f", 0, 0.5, 0.5], ["Se", "1g", 0.5, 0, 0.5], ["S", "1e", 0.5, 0.5, 0]], "relaxed_in": "r²SCAN+rVV10", "before_relaxation": {"source": "a calculated one from the Alexandria database", "space_group": "P2/m", "cell": {"a": 7.138, "b": 4.067, "c": 7.306, "beta": 108.52}, "sites": [["La", "2m", 0.2379, 0, 0.7808], ["La", "2n", 0.2168, 0.5, 0.2087], ["N", "1a", 0, 0, 0], ["Se", "1f", 0, 0.5, 0.5], ["Se", "1g", 0.5, 0, 0.5], ["S", "1e", 0.5, 0.5, 0]]}}, "values": {"formation_energy_eV_per_atom": -2.123, "energy_above_hull_meV_per_atom": 37, "cohesive_energy_eV_per_atom": 5.9, "band_gap_eV": 0.0, "states_at_fermi_level_per_eV_per_atom": 0.44, "unenhanced_sommerfeld_coefficient_mJ_per_K2_per_mol_of_atoms": 1.05, "density_g_per_cm3": 6.34, "volume_Å3_per_atom": 24.87, "magnetic_order": "none", "dimensions_of_bonding": 3, "is_polar": false, "nearest_neighbours_Å": {"La–N": 2.67, "La–S": 2.88, "La–Se": 2.99}, "neighbours": {"La1": "1 N at 2.67 Å, 2 S at 2.88 Å, 3 Se (2 at 2.99 and 1 at 3.18 Å) and 4 La (2 at 3.76 and 2 at 3.84 Å) [LaNS₂Se₃ octahedron, angles 83 to 95°]", "La2": "2 N at 2.70 Å, 1 S at 2.89 Å, 3 Se (1 at 2.99 and 2 at 3.15 Å) and 5 La (1 at 3.57, 2 at 3.76 and 2 at 3.84 Å) [LaN₂SSe₃ octahedron, angles 80 to 97°]", "N": "6 La (2 at 2.67 and 4 at 2.70 Å)", "Se1": "6 La at 2.99 Å", "Se2": "6 La (4 at 3.15 and 2 at 3.18 Å)", "S": "6 La (4 at 2.88 and 2 at 2.89 Å)"}, "lowest_mixture_of_other_formulas": [{"formula": "LaSe", "space_group": "Fm-3m", "share_of_atoms": 0.375, "formation_energy_eV_per_atom": -2.274, "structure_is_from": "the Materials Project"}, {"formula": "La3N2S", "space_group": "P-3m1", "share_of_atoms": 0.375, "formation_energy_eV_per_atom": -1.907, "structure_is_from": "OQMD"}, {"formula": "La2SeS", "space_group": "R-3m", "share_of_atoms": 0.25, "formation_energy_eV_per_atom": -2.372, "structure_is_from": "Alexandria"}], "energy_above_that_mixture_meV_per_atom": 37}, "notes_on_the_results": {"notes": ["Through its 1 N, 3 Se and 2 S, La1 shares edges with 12 La, and corners with 6 La (La–N/S/Se–La 180°). Through its 2 N, 3 Se and 1 S, La2 shares edges with 12 La, and corners with 6 La (La–N/S/Se–La 180°).", "The formation energy is relative to double hcp La, N₂ molecules, trigonal Se and orthorhombic S₈.", "No lower state came from starting with parallel spins."]}, "run_times": {"relaxation_and_ground_state": ["The learned potential PET-MAD, first guess at the structure, which DFT may not use (8 atoms): 18 s on 4 vCPUs (AMD EPYC).", "r²SCAN+rVV10 single point, 2 runs (8 atoms): 13 s (168 k-points, light settings) and 16 s (54 k-points, spin-polarised) on 4 vCPUs (AMD EPYC).", "r²SCAN+rVV10 single point, 3 runs (8 atoms): from 9 s (168 k-points, spin-polarised, light settings) to 17 s (420 k-points) on 16 vCPUs (AMD EPYC), summing to 36 s.", "r²SCAN+rVV10 relaxation (8 atoms, 200 k-points, 5 steps): 15 s on 16 vCPUs (AMD EPYC).", "r²SCAN+rVV10 single point with band energies (8 atoms, 240 k-points, bands at 324 k-points): 22 s on 16 vCPUs (AMD EPYC).", "Together these used 23 vCPU-minutes."]}}